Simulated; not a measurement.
{"formula": "LaCeBe26", "space_group": "F432", "property": "plasma frequency and Fermi velocity", "method": {"name": "r²SCAN", "program": "The DFT code and BoltzTraP2 26.3.1", "known_error": "In our tests on 28 metals, its plasma frequencies missed the measured ones by 13% in the median and were mostly too high, most of all in the magnets Fe and FeSn, at 1.7 and 2.6 times the measured."}, "notes": ["BoltzTraP2 interpolated the bands from 12636 irreducible k-points. The sums over the Fermi surface are at 300 K, without spin–orbit coupling. The plasma frequency is Drude's, unscreened. All electrons are taken to have one mean free path λ, which isn't calculated. Correlations that make electrons heavier are left out.", "These are the figures of the magnetic order that is given, and can change much with that order.", "Where Ce's 4f states lie at the Fermi level, their correlation can make the real velocity and plasma frequency far lower.", "The remaining notes are on the crystal's structure and ground state.", "r²SCAN leaves the 4f electron of trivalent Ce at the Fermi level, which can make an insulator a metal. A partly filled 4f shell has several states in r²SCAN, and a calculation can end in one that is up to 0.1 eV per atom above the lowest.", "r²SCAN can give a metal moments that are too large, or that the real one lacks, and can choose the wrong order."], "caution": "The crystal's structure or ground state is in some doubt; see the notes after the results.", "structure": {"cell": {"a": 10.357}, "sites": [["La", "4a", 0, 0, 0], ["Ce", "4b", 0.5, 0.5, 0.5], ["Be", "8c", 0.25, 0.25, 0.25], ["Be", "96j", 0.0747, 0.1377, 0.7488]], "relaxed_in": "r²SCAN", "starting_structure": "a calculated one from the Materials Project"}, "values": {"plasma_frequency_eV": 2.78, "rms_fermi_velocity_1e5_m_per_s": 3.23, "resistivity_times_mean_free_path_1e-16_ohm_m2": 24.3}, "ground_state": {"method": "r²SCAN", "program": "dft", "energy_above_hull_meV_per_atom": 0, "magnetic_order": "antiferromagnetic", "kind_of_order_is_decided_in_this_method": false}, "notes_on_the_results": {"notes": ["On their own k-mesh, these sums have 0.28 states per eV and atom at the Fermi level.", "The remaining notes are on the crystal's structure and ground state.", "The magnetic order is undecided, since the states that were compared may fill their orbitals differently."]}, "run_times": {"this_property": ["r²SCAN single point with band energies, 57 runs (56 atoms, 216 k-points, spin-polarised): from 73 s (bands at 50 k-points) to 14 min (bands at 320 k-points) on 16 vCPUs, summing to 3.2 h.", "BoltzTraP2, band interpolation and Boltzmann transport, 6 runs (56 atoms, 22 bands): from 2 s (24 irreducible k-points) to 42 s (1,710 irreducible k-points) on 4 vCPUs, summing to 65 s.", "BoltzTraP2, band interpolation and Boltzmann transport, 2 runs (56 atoms, 22 bands): 2.3 min (4,563 irreducible k-points) and 14 min (12,636 irreducible k-points) on 32 vCPUs (AMD EPYC).", "Together these used 60 vCPU-hours."]}}